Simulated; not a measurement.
{"formula": "ThRh3", "space_group": "Pm-3m", "property": "relaxed structure and ground state", "method": {"name": "vdW-DF3-opt2", "program": "VASP 6.6.1", "in_general": "The crystal is relaxed with density functional theory in VASP, a plane-wave PAW code, using vdW-DF3-opt2, a nonlocal van der Waals functional, with spin. DFT starts from a learned potential's guess (PET-MAD or PET-OMat) where that lies near the starting structure, and from the starting structure too where the guess goes far. A few collinear magnetic orders are tried wherever a moment survives, and the relaxation keeps the starting symmetry unless such an order lowers it. All this is at 0 K, for perfectly ordered crystals, without zero-point energy, spin–orbit coupling or a Hubbard U. VASP gives the energies, forces and stresses, and our own optimiser moves the atoms and the cell, with the stress corrected for the finite cutoff."}, "notes": ["Thorium has no stable isotope, so this crystal is radioactive."], "values": {"volume_Å3_per_atom": 17.25, "density_g_per_cm3": 13.01, "formation_energy_eV_per_atom": -0.704, "band_gap_eV": 0.0, "magnetic_order": "none"}, "structure": {"cell": {"a": 4.102}, "sites": [["Th", "1a", 0, 0, 0], ["Rh", "3c", 0, 0.5, 0.5]], "relaxed_in": "vdW-DF3-opt2", "starting_structure": "a measured one from the Crystallography Open Database", "before_relaxation": {"space_group": "Pm-3m", "cell": {"a": 4.146}, "sites": [["Th", "1a", 0, 0, 0], ["Rh", "3c", 0, 0.5, 0.5]]}}, "measured": ["Measured at an unlisted temperature: a = 4.146 Å (Murabayashi and Kleykamp, Journal of the Less-Common Metals 39, 235, 1975; COD 1522560). The relaxed volume is 3.1% smaller."], "notes_on_the_results": {"notes": ["Relaxed ThRh₃: space group Pm-3m, 4 atoms in the primitive cell, 17.25 Å³ per atom, 13.01 g/cm³", "Neighbours: Th has 12 Rh at 2.90 Å [cuboctahedron]. Rh has 4 Th at 2.90 Å and 8 Rh at 2.90 Å [cuboctahedron].", "Formation energy: −0.704 eV per atom, from fcc Th (space group Fm-3m) and fcc Rh (space group Fm-3m).", "Magnetism: no moments. No lower state came from starting with parallel spins.", "Band gap (vdW-DF3-opt2): none, so it is a metal. The density of states at the Fermi level, averaged over about 0.1 eV, is 0.84 per eV per atom."]}, "run_times": {"this_calculation": ["VASP, vdW-DF3-opt2 single point, 3 runs (4 atoms, light settings): from 16 s (5×5×5 k-mesh, spin-polarised) to 33 s (500 k-points, spin-polarised) on 16 vCPUs, summing to 65 s.", "The learned potential PET-OMat, finite-difference Hessian to precondition DFT's relaxation, 2 runs (4 atoms): 6 s each on 4 vCPUs (AMD EPYC).", "VASP, vdW-DF3-opt2 relaxation, 2 runs (4 atoms, 3 steps): 42 s (7×7×7 k-mesh) and 83 s (1,458 k-points) on 16 vCPUs (AMD EPYC).", "VASP, vdW-DF3-opt2 single point with band energies (4 atoms, 686 k-points, bands at 78 k-points): 36 s on 16 vCPUs (Intel Xeon).", "Together these used 61 vCPU-minutes."]}}